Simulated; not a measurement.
{"formula": "Li2ZrSe2S", "space_group": "Immm", "property": "electric field gradients and quadrupole couplings", "method": {"name": "r²SCAN", "program": "dft", "known_error": "In our tests on 74 crystals, 83 quadrupole couplings of various elements lay typically 10% from the measured ones, and within 25% four times in five, though small ones can be far off."}, "notes": ["The gradients are for atoms at rest. Vzz is the tensor's principal value of largest size. A coupling is the size of eQVzz/h, for the isotope's tabulated quadrupole moment Q (Stone, IAEA, INDC(NDS)-0833, 2021)."], "values": {"sites": {"Li": {"Vzz_1e21_V_per_m2": -0.058, "asymmetry": 0.44, "Vzz_axis": "along b (towards a neighbouring Se)", "isotope": "7Li", "quadrupole_coupling_size_MHz": 0.056, "highest_NQR_line_MHz": 0.029}, "Zr": {"Vzz_1e21_V_per_m2": 3.37, "asymmetry": 0.57, "isotope": "91Zr", "quadrupole_coupling_size_MHz": 14.3, "highest_NQR_line_MHz": 4.08}, "Se": {"Vzz_1e21_V_per_m2": -4.02, "asymmetry": 0.21}, "S": {"Vzz_1e21_V_per_m2": 3.19, "asymmetry": 0.04, "isotope": "33S", "quadrupole_coupling_size_MHz": 5.35, "highest_NQR_line_MHz": 2.67}}}, "structure": {"cell": {"a": 3.821, "b": 5.208, "c": 11.884}, "sites": [["Li", "4i", 0, 0, 0.3552], ["Zr", "2a", 0, 0, 0], ["Se", "4j", 0.5, 0, 0.159], ["S", "2d", 0.5, 0, 0.5]], "relaxed_in": "r²SCAN", "starting_structure": "a calculated one, made by putting other elements into a structure from the Materials Project or the Crystallography Open Database and relaxing it with the learned potential PET-OMat"}, "ground_state": {"method": "r²SCAN", "program": "dft", "energy_above_hull_meV_per_atom": 27, "magnetic_order": "none"}, "notes_on_the_results": {"notes": ["The remaining notes are on the crystal's structure and ground state.", "The crystal's relaxation began in space group C2/m with 6 atoms in the primitive cell, and ended within 0.03 Å of the higher symmetry of space group Immm.", "At its size, the gap in r²SCAN is typically 20 to 40% too narrow, by our tests, and can be under half the real one."]}, "run_times": {"this_property": ["r²SCAN single point with electric field gradients (6 atoms, 320 k-points): 16 s on 4 vCPUs (Intel Xeon)."]}}